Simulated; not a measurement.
{"formula": "CsK2MnCl5", "space_group": "I4/mcm", "property": "orbital make-up of the electronic states", "method": {"name": "r²SCAN+U+rVV10 (U = 1.7 eV on Mn), with Löwdin's projections of the states", "program": "our DFT code", "known_error": "In our tests on eleven compounds of Cr to Ni, VASP's U, which acts on other orbitals than our DFT code's, gave the d states 1 to 9 points more of the valence edge, in one made the lowest empty state another band's, and moved the d states' centre up by up to 0.4 eV and the anion's p down by up to 0.6 in the five where those were compared, while another choice of orbitals often changes a share by 10 to 60% of itself."}, "notes": ["Our DFT code projects the states on free atoms' orbitals, made orthogonal by Löwdin's method, and our own script averages over energy, so counts and shares are approximate.", "A shell's centre is the mean energy of the middle 80% of its filled states, over all its element's atoms, and its marks are the means around their 10% and 90% points. Its count includes its share of the bonds, so a formally empty shell has one too.", "Energies are from the valence-band top, and states are counted down to −12 eV, or −17 for Cs 5p, K 3p and Cl 3p. A shell may have gaps between its marks, so its centre is a mean and needn't be a level. Weight in a distant band can pull a mark far out, and the centre too.", "The U lowers the filled states of the shell that it acts on and raises the empty ones, so these figures depend on its size.", "The shares of the highest filled and the lowest empty state are means over any states that are degenerate with them. Those within 0.3 eV can differ, since a flatter band nearby can outweigh that state.", "The rest of the states lies in shells that aren't named, such as most elements' outer s, or in no orbital, as between the atoms. Most metals' empty p shells aren't projected on, so their neighbours' counts and shares take in part of that weight.", "The empty d shell of Cs isn't projected on, so the other atoms' shares take in part of that weight.", "These states are calculated without spin–orbit coupling, which would split Cs 5p.", "The remaining notes are on the crystal's structure and ground state.", "In our tests on five chlorides and bromides, the gap in r²SCAN with a U was up to 1.5 eV too narrow.", "r²SCAN+U+rVV10 can choose the wrong magnetic order, or give one to a crystal that really has none."], "values": {"filled_shells": {"Cs 5p": {"electrons_per_atom": 6.0, "centre_eV": -6.27, "lower_mark_eV": -6.4, "upper_mark_eV": -5.9}, "K 3p": {"electrons_per_atom": 6.0, "centre_eV": -11.74, "lower_mark_eV": -11.8, "upper_mark_eV": -11.6}, "Mn 3d": {"electrons_per_atom": 5.2, "centre_eV": -2.55, "lower_mark_eV": -3.7, "upper_mark_eV": -0.5}, "Cl 3p": {"electrons_per_atom": 5.7, "centre_eV": -1.6, "lower_mark_eV": -3.2, "upper_mark_eV": -0.2}}, "shares_within_0.3_eV_of_the_valence_band_top_percent": {"Cl 3p": 92, "Mn 3d": 6, "the rest": 2}, "shares_within_0.3_eV_of_the_conduction_band_bottom_percent": {"Mn 3d": 82, "Cl 3p": 5, "the rest": 12}, "shares_of_the_highest_filled_state_percent": {"Cl 3p": 98, "the rest": 2}, "shares_of_the_lowest_empty_state_percent": {"Mn 3d": 62, "Cl 3p": 3, "the rest": 35}}, "structure": {"cell": {"a": 8.549, "c": 14.299}, "sites": [["Cs", "4a", 0, 0, 0.25], ["K", "8h", 0.1618, 0.6618, 0], ["Mn", "4b", 0, 0.5, 0.25], ["Cl", "4c", 0, 0, 0], ["Cl", "16l", 0.1483, 0.6483, 0.3564]], "relaxed_in": "r²SCAN+U+rVV10 (U = 1.7 eV on Mn)", "starting_structure": "a calculated one from the Alexandria database"}, "ground_state": {"method": "r²SCAN+U+rVV10", "program": "our DFT code", "energy_above_hull_meV_per_atom": 26, "magnetic_order": "antiferromagnetic"}, "notes_on_the_results": {"notes": ["The highest energy at which Cs 5p holds most of the states is −6.09 eV, and the next band begins 2.30 eV above that. The highest energy at which K 3p holds most of the states is −11.44 eV, and the next band begins 5.05 eV above that."]}, "run_times": {"this_property": ["Our DFT code, r²SCAN+U+rVV10 single point with density of states (18 atoms, 4×4×4 k-mesh, 8×8×8 k-mesh for the density of states, spin-polarised): 3.4 min on 16 vCPUs (Intel Xeon)."]}}